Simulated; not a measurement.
{"title": "The residual resistivity of NiSi2 (fluorite) with W on sites of Ni, 5.8 for each 100 of all its sites, which is 17% of its Ni sites", "composition, at.%": {"Ni": 27.5, "Si": 66.7, "W": 5.8}, "the perfect crystal": "NiSi2 (fluorite), Fm-3m (225)", "series": ["The residual resistivity of NiSi2 (fluorite) with W on sites of Ni", "The residual resistivity of NiSi2 (fluorite) with defects, about 6 for each 100 of all the crystal's sites", "The residual resistivity of silicides with W on sites of the other element, about 6 for each 100 of all the crystal's sites"], "method": "The Kubo–Greenwood formula, summed by our own script on the levels and velocities of plane-wave PAW DFT in VASP 6.6.1, in r²SCAN, PBEsol and LDA, all on structures that PBEsol relaxed at 400 eV on 2×2×2 k-points. Each method has one self-consistent run on each cell, on 8 other inequivalent k-points, at 400 eV, with a Gaussian smearing of 0.1 eV and the PBE PAW datasets Si, Ni and W. These cells have no spin, since PBEsol, begun with parallel moments, had kept none over 0.15 μB by the end of its relaxation, though its iterations can lose weak ones. A periodic cell conducts perfectly by itself, so each one's conductivity, as a mean over directions, was summed with an added scattering rate η of 0.1 to 0.5 eV (a Lorentzian's half width), and fitted to 1/(ρ + aη) + cη. The result is the cells' mean ρ, and the extrapolation is our own. The atoms are at rest, so it leaves out phonons, as well as grain boundaries, surfaces, spin–orbit coupling and localisation beyond the cell.", "structures found by": "Three supercells of different shapes each had 69 Ni and 138 Si sites. In each, 12 random Ni atoms were replaced by W. Each cell was shaken and relaxed on the learned potential PET-MAD, and PBEsol then relaxed its atoms and its cell. The disorder is frozen in, and wasn't annealed. We didn't calculate whether the crystal would hold so much, or would hold it in this form, so a real film may instead have other defects, clusters or a second phase.", "our tests": "We compared about 680 of our results with about 3 defects for each 100 sites, in PBEsol, with the dilute limit by another method and program, which they needn't match exactly. In hosts with ample carriers, about 530 defects with no spin gave a median of 0.99 times that limit, with four fifths between 0.78 and 1.22 times, and all between 0.3 and 2.5. Another 70 weak scatterers, whose limit is under 5 µΩ·cm, gave 0.8 to 2.3 times, and 34 that were run with spin 0.2 to 1.9. In semimetals and other hosts with few carriers, 46 gave 0.1 to 3.3 times. That leaves out the cases that we call unresolved and ten whose guests lay in another place, and no larger amount was compared. The functionals share these errors, so their spread is no bound on them.", "lab check": "This method narrowly passed its lab check on crystals. r²SCAN (or PBEsol, for three with moments) was off by a factor of 1.32 on average, where our limit for passing is 1.35, against the measured residual resistivities of 21 crystals with 2 to 26% of vacancies or solutes. It gave 0.6 to 1.3 times the measured value, but 3.5 times for one nitride whose perfect crystal is unstable. It put in the right order all ten pairs that differ only in amount, and whose measured values differ by over 20%. None had interstitials or exchanged atoms, and none was of NiAl, TiN, Ru, Mo, Rh or Ir.", "results": {"r²SCAN": {"the residual resistivity, in µΩ·cm": 148, "the same from each cell alone, µΩ·cm": [154, 117, 174], "the same from η of 0.2 to 0.6 eV, µΩ·cm": 154, "the same for the perfect crystal, which should give zero, µΩ·cm": 1.5, "states at the Fermi level, per eV and atom": 0.21, "the perfect crystal's states there": 0.26}, "PBEsol": {"the residual resistivity, in µΩ·cm": 139, "the same from each cell alone, µΩ·cm": [148, 119, 150], "the same from η of 0.2 to 0.6 eV, µΩ·cm": 142, "the same for the perfect crystal, which should give zero, µΩ·cm": 0.9, "states at the Fermi level, per eV and atom": 0.24, "the perfect crystal's states there": 0.31}, "LDA": {"the residual resistivity, in µΩ·cm": 136, "the same from each cell alone, µΩ·cm": [145, 120, 143], "the same from η of 0.2 to 0.6 eV, µΩ·cm": 139, "the same for the perfect crystal, which should give zero, µΩ·cm": 0.8, "states at the Fermi level, per eV and atom": 0.24, "the perfect crystal's states there": 0.31}}, "the methods' range, as % of their mean": 9, "the resistivity over the number of defects for each 100 of all the sites, µΩ·cm": {"r²SCAN": 26, "PBEsol": 24, "LDA": 23}, "each element's rough share of the states at the Fermi level within the atoms' spheres, in r²SCAN, %": {"Ni": 46, "Si": 29, "W": 25}, "the relaxed cells, in PBEsol": {"density, g/cm³": 5.6, "the perfect crystal's density, g/cm³": 4.87, "swelling over the perfect crystal with as many sites, % by volume (unsure by 0.5 points or more)": 3.5, "the largest principal strain of any cell against the perfect crystal, at equal volumes, % (unsure by up to 2 points)": 1.3, "rms move of the atoms from their sites, Å": 0.21, "shortest and typical distance from an atom of the first element to the nearest of the second, Å": {"W–W": [3.21, 3.39], "W–Ni": [3.12, 3.88], "W–Si": [2.39, 2.44], "Ni–Ni": [3.49, 3.67], "Ni–Si": [2.16, 2.29], "Si–Si": [2.31, 2.59]}}, "the first cell": {"vectors, Å": [[5.411, -8.248, 8.165], [-10.899, -8.219, -2.642], [8.193, -8.152, -10.841]], "atoms, Å": [["Si", 1.4, -14.89, -9.59], ["Si", 4.06, -12.23, -6.74], ["Si", 4.04, -12.22, -9.38], ["Si", 6.98, -9.74, -6.7], ["Si", 7.22, -9.49, -9.45], ["Si", -1.15, -15.13, -9.49], ["Si", 1.4, -17.75, -6.77], ["Si", 3.96, -15.05, -4.08], ["Si", 4.1, -14.94, -6.67], ["Si", 6.72, -12.39, -4.0], ["Si", 6.88, -12.27, -6.77], ["Si", -1.23, -18.24, -6.59], ["Si", -1.1, -17.9, -9.45], ["Si", 1.38, -14.95, -6.84], ["Si", 4.01, -17.75, -4.02], ["Si", 6.7, -14.95, -1.32], ["Si", 6.69, -15.01, -4.04], ["Si", 9.58, -12.39, -1.28], ["Si", 9.56, -12.43, -4.12], ["Si", 1.29, -17.74, -4.05], ["Si", 6.74, -17.72, -1.28], ["Si", 3.96, -6.79, -6.77], ["Si", 9.51, -14.98, -1.36], ["Si", 1.36, -20.22, -1.29], ["Si", 1.24, -20.47, -4.0], ["Si", 4.07, -17.7, -1.31], ["Si", -1.38, -12.12, -9.46], ["Si", 1.31, -9.52, -6.73], ["Si", -1.27, -14.78, -7.07], ["Si", 1.21, -12.35, -4.05], ["Si", 1.31, -12.28, -6.75], ["Si", 4.05, -9.61, -4.08], ["Si", 4.11, -9.56, -6.72], ["Si", -3.89, -15.58, -6.88], ["Si", -3.56, -15.53, -9.17], ["Si", -1.41, -12.23, -6.78], ["Si", 1.35, -15.03, -4.07], ["Si", 3.9, -12.29, -1.41], ["Si", 4.03, -12.24, -4.04], ["Si", 7.15, -9.61, -1.27], ["Si", 6.96, -9.8, -3.99], ["Si", -1.49, -15.07, -3.72], ["Si", 1.32, -17.72, -1.33], ["Si", 4.07, -14.97, 1.41], ["Si", 4.02, -15.02, -1.29], ["Si", 6.81, -12.25, 1.36], ["Si", 6.71, -12.39, -1.39], ["Si", -1.35, -17.85, -1.16], ["Si", -1.44, -17.8, -3.91], ["Si", 1.36, -15.06, -1.27], ["Si", 6.8, -15.01, 1.38], ["Si", -6.65, -12.34, -6.7], ["Si", 9.54, -12.34, 1.34], ["Si", -4.03, -9.48, -6.62], ["Si", -4.05, -12.05, -6.72], ["Si", -1.29, -9.45, -4.08], ["Si", -1.33, -9.45, -6.71], ["Si", 1.55, -6.66, -4.14], ["Si", -1.38, -12.4, -4.02], ["Si", 1.31, -9.45, -1.41], ["Si", 1.31, -9.5, -4.13], ["Si", 4.02, -6.78, -1.25], ["Si", 4.12, -6.8, -4.06], ["Si", -4.12, -12.27, -3.91], ["Si", -1.28, -15.09, -1.16], ["Si", 1.27, -12.27, 1.38], ["Si", 1.32, -12.29, -1.32], ["Si", 3.89, -9.51, 1.44], ["Si", 3.7, -9.52, -1.39], ["Si", -4.21, -15.12, -1.12], ["Si", -4.09, -15.12, -3.6], ["Si", -1.45, -12.64, -1.21], ["Si", 1.36, -15.01, 1.44], ["Si", 4.05, -12.32, 4.05], ["Si", 4.02, -12.27, 1.4], ["Si", 6.8, -9.65, 4.07], ["Si", 6.8, -9.58, 1.53], ["Si", -1.34, -15.14, 1.51], ["Si", 1.42, -4.07, -4.1], ["Si", -6.82, -9.59, -3.99], ["Si", -1.34, -17.83, 1.45], ["Si", -4.07, -6.85, -3.99], ["Si", -4.04, -9.49, -3.98], ["Si", -1.35, -6.7, -1.38], ["Si", -1.33, -6.7, -4.1], ["Si", 1.34, -4.09, -1.36], ["Si", -4.07, -12.43, -1.18], ["Si", -1.49, -9.64, 1.74], ["Si", -1.08, -9.1, -1.63], ["Si", 1.19, -6.88, 1.44], ["Si", 1.41, -6.7, -1.37], ["Si", -6.95, -12.43, -1.25], ["Si", -6.69, -12.3, -3.98], ["Si", -4.41, -9.68, -1.26], ["Si", -1.45, -12.42, 1.51], ["Si", 1.29, -9.58, 4.15], ["Si", 1.25, -9.52, 1.45], ["Si", 4.01, -6.87, 4.12], ["Si", 4.02, -6.89, 1.4], ["Si", -4.12, -12.48, 1.47], ["Si", -1.42, -15.08, 4.13], ["Si", -4.05, -4.02, -1.38], ["Si", 1.28, -12.29, 4.14], ["Si", 4.12, -9.57, 6.72], ["Si", 3.99, -9.63, 4.14], ["Si", -4.02, -15.08, 4.13], ["Si", -4.16, -15.19, 1.53], ["Si", -1.35, -12.4, 4.17], ["Si", -9.47, -9.68, -4.08], ["Si", -6.82, -6.81, -1.31], ["Si", -6.8, -9.68, -1.32], ["Si", 4.16, -14.68, -9.61], ["Si", -4.13, -6.76, -1.38], ["Si", 6.89, -12.27, -9.39], ["Si", -1.38, -4.05, -1.34], ["Si", -9.45, -9.62, -1.33], ["Si", -4.09, -10.01, 1.38], ["Si", 6.71, -15.02, -6.69], ["Si", -1.38, -6.8, 1.44], ["Si", 9.57, -12.4, -6.72], ["Si", 1.4, -4.17, 1.33], ["Si", 1.37, -17.89, -9.45], ["Si", 4.0, -20.56, -6.57], ["Si", 6.78, -17.71, -4.0], ["Si", -1.5, -9.62, 4.17], ["Si", 9.46, -15.05, -4.02], ["Si", 1.28, -6.86, 4.14], ["Si", 1.41, -20.53, -6.64], ["Si", -6.84, -12.52, 1.43], ["Si", 4.05, -17.84, -6.66], ["Si", 6.74, -20.4, -4.04], ["Si", 3.84, -9.39, -9.37], ["Si", 9.42, -17.65, -4.03], ["Si", 12.31, -15.09, -1.64], ["Si", 12.28, -15.09, -4.07], ["Si", 4.05, -20.54, -3.93], ["Si", -1.3, -15.03, -12.19], ["Si", 1.38, -12.17, -9.54], ["Ni", 0.09, -16.45, -10.88], ["Ni", 2.7, -13.45, -10.95], ["Ni", 0.12, -19.35, -8.08], ["Ni", 5.48, -13.57, -8.01], ["Ni", 8.41, -11.0, -8.07], ["Ni", 2.68, -19.15, -5.27], ["Ni", 5.39, -16.41, -5.33], ["Ni", 8.09, -13.67, -5.38], ["Ni", 5.41, -19.03, -2.67], ["Ni", 8.01, -16.27, -2.66], ["Ni", 10.88, -13.69, -2.82], ["Ni", -2.23, -16.78, -7.9], ["Ni", 0.06, -13.46, -8.28], ["Ni", 2.61, -10.89, -8.03], ["Ni", 2.7, -13.57, -5.38], ["Ni", 5.5, -10.99, -5.39], ["Ni", -0.08, -19.05, -2.64], ["Ni", 2.69, -16.39, -2.67], ["Ni", 5.26, -13.73, -2.74], ["Ni", 8.23, -11.26, -2.68], ["Ni", 5.42, -16.35, 0.07], ["Ni", 8.09, -13.67, 0.01], ["Ni", -2.68, -10.67, -8.08], ["Ni", -0.05, -10.92, -5.43], ["Ni", 2.68, -8.19, -5.44], ["Ni", -2.69, -16.42, -2.26], ["Ni", 0.05, -13.77, -2.6], ["Ni", 2.52, -10.95, -2.83], ["Ni", 0.06, -16.45, 0.15], ["Ni", 2.67, -13.68, 0.07], ["Ni", 5.47, -13.64, 2.71], ["Ni", 8.25, -11.02, 2.8], ["Ni", -5.43, -10.82, -5.31], ["Ni", -2.67, -8.08, -5.38], ["Ni", -5.52, -13.68, -2.47], ["Ni", 0.2, -7.88, -2.9], ["Ni", 2.79, -5.33, -2.68], ["Ni", -2.79, -13.91, 0.22], ["Ni", 2.54, -8.09, 0.09], ["Ni", -2.73, -16.52, 2.77], ["Ni", 0.0, -13.75, 2.83], ["Ni", 2.6, -10.95, 2.81], ["Ni", 5.32, -8.25, 2.86], ["Ni", 5.43, -11.01, 5.38], ["Ni", -8.15, -11.01, -2.67], ["Ni", -5.55, -8.16, -2.71], ["Ni", -2.73, -5.41, -2.76], ["Ni", -5.61, -11.22, 0.08], ["Ni", 0.01, -5.45, 0.01], ["Ni", -5.46, -13.77, 2.85], ["Ni", -2.82, -11.19, 2.96], ["Ni", -0.08, -8.19, 2.92], ["Ni", 2.62, -5.61, 2.74], ["Ni", -2.73, -13.71, 5.51], ["Ni", -0.09, -10.91, 5.45], ["Ni", 2.65, -8.19, 5.45], ["Ni", -5.27, -16.5, 5.34], ["W", 5.47, -10.69, -10.67], ["W", 2.93, -16.35, -8.32], ["W", -2.9, -13.77, -10.66], ["W", 5.65, -8.1, -8.1], ["W", -0.29, -16.3, -5.49], ["W", -5.1, -13.8, -8.21], ["W", -2.93, -13.88, -5.47], ["W", 5.52, -8.29, -2.54], ["W", 5.36, -10.77, -0.1], ["W", -2.58, -10.83, -2.41], ["W", -0.31, -10.81, -0.06], ["W", -2.75, -8.39, 0.02]]}, "run_times": ["relaxations with the learned potential PET-MAD, and not DFT, 4 runs (207 atoms): 50 to 85 s each on 4 vCPUs (AMD EPYC, Intel Xeon).", "PBEsol test for moments, in VASP, 4 runs (207 atoms): 1,119 to 2,628 s each on 32 vCPUs (AMD EPYC, Intel Xeon).", "PBEsol relaxation, in VASP, 6 runs (207 atoms): 783 to 7,274 s each on 32 vCPUs (AMD EPYC).", "r²SCAN single point with optical matrix elements, in VASP, 6 runs (207 atoms): 1,593 to 3,882 s each on 32 vCPUs (AMD EPYC, Intel Xeon).", "PBEsol single point with optical matrix elements, in VASP, 6 runs (207 atoms): 1,306 to 2,369 s each on 32 vCPUs (AMD EPYC, Intel Xeon).", "LDA single point with optical matrix elements, in VASP, 6 runs (207 atoms): 1,118 to 2,445 s each on 32 vCPUs (AMD EPYC, Intel Xeon)."]}